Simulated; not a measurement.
{"formula": "Sr3Au4Ge4", "space_group": "Immm", "property": "electric field gradients and quadrupole couplings", "method": {"name": "r²SCAN", "program": "dft", "known_error": "In our tests on 74 crystals, 83 quadrupole couplings of various elements lay typically 10% from the measured ones, and within 25% four times in five, though small ones can be far off."}, "notes": ["Spin–orbit coupling is left out, which can move the gradients at and beside Au. In our tests it moved some heavy elements' by next to nothing, and Bi's in Bi₂Se₃ by over half."], "caution": "Some of these results are doubtful; see the notes after them.", "structure": {"cell": {"a": 4.495, "b": 4.523, "c": 25.472}, "sites": [["Sr", "2a", 0, 0, 0], ["Sr", "4j", 0.5, 0, 0.1492], ["Au", "4i", 0, 0, 0.2494], ["Au", "4j", 0.5, 0, 0.4041], ["Ge", "4i", 0, 0, 0.4514], ["Ge", "4j", 0.5, 0, 0.304]], "relaxed_in": "r²SCAN", "starting_structure": "a calculated one from the Open Quantum Materials Database"}, "values": {"sites": null}, "ground_state": {"method": "r²SCAN", "program": "dft", "energy_above_hull_meV_per_atom": 0, "magnetic_order": "none"}, "notes_on_the_results": {"notes": ["The gradients are for atoms at rest. Vzz is the tensor's principal value of largest size, in 10²¹ V/m², and η its asymmetry. C_Q is the size of eQVzz/h, for ¹⁹⁷Au, which has spin 3/2 and Q = +547 mb (Stone, IAEA, INDC(NDS)-0833, 2021). A site's number counts its element's sites in the structure's order. None is given as a value, since a gradient at Au didn't settle.", "The gradient at Au1 didn't settle, since its Vzz of about +0.60 changes by 0.76 on a coarser mesh of k-points.", "At Au2, Vzz = +38.7 along b and η = 0.21, so ¹⁹⁷Au has C_Q = 512 MHz and its NQR line at 258 MHz.", "By Löwdin's projections, Au2's d orbitals hold 9.60 electrons, and dxy + dx²−y² − (dxz + dyz)/2 − dz² is −0.07, with z along the axis of Vzz. These counts move charge from anions to cations, so they compare only between sites with like neighbours, and to about 0.03 electron. A positive imbalance makes Vzz more positive, but uneven p orbitals, which aren't counted, often outweigh it.", "Vzz at other sites: Sr1 −1.89, Sr2 +0.90, Ge1 +3.94, Ge2 +0.44. Vzz at Ge2 is unsure, since it changes much with the k-points.", "At another element's site that isn't called unsure, a coarser mesh of k-points may change the gradient by up to a quarter, or by 0.04 × 10²¹ V/m² where it is small."]}, "run_times": {"this_property": ["r²SCAN single point with electric field gradients, 2 runs (11 atoms, 800 eV cutoff): 32 s (432 k-points) and 66 s (768 k-points) on 16 vCPUs (AMD EPYC).", "r²SCAN single point (11 atoms, 432 k-points): 19 s on 16 vCPUs (AMD EPYC).", "Together these used 31 vCPU-minutes."]}}